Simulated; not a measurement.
{"formula": "SrY4Mg5", "space_group": "P4/mmm", "property": "Bader charges", "method": {"name": "r²SCAN, with Bader's analysis of the density", "program": "our DFT code", "known_error": "In our tests on over 100 crystals, our DFT code's and VASP's mean charges of an element differed by 0.01 e in the median, and by about 0.3 e at most, in perchlorates, where our DFT code's match a calculation with all the electrons."}, "notes": ["Sites are numbered by element in the order of the structure's list, and are given only where an element's atoms differ by 0.05 e or more.", "A Bader charge is not an oxidation state: in a salt it's usually smaller, and in an alloy it also counts how the atoms share the space.", "Our own script averages the atoms' charges, and gives any maximum of the density on a bond between two like atoms of a non-metal or metalloid to those atoms.", "Electrons between the atoms, as in an electride, count as an atom's unless the density has a maximum there."], "caution": "The crystal's structure or ground state is in some doubt; see the notes after the results.", "values": {"mean_charges_e": {"Sr": 1.12, "Y": 0.98, "Mg": -1.0}, "charges_of_unlike_sites_e": {"Y1": 0.95, "Y2": 1.01, "Mg1": -1.0, "Mg2": -1.1, "Mg3": -0.92}, "mean_basin_volumes_Å3": {"Sr": 24.6, "Y": 24.4, "Mg": 34.2}}, "structure": {"cell": {"a": 3.864, "c": 19.654}, "sites": [["Sr", "1a", 0, 0, 0], ["Y", "2g", 0, 0, 0.2136], ["Y", "2g", 0, 0, 0.4043], ["Mg", "1d", 0.5, 0.5, 0.5], ["Mg", "2h", 0.5, 0.5, 0.1196], ["Mg", "2h", 0.5, 0.5, 0.3085]], "relaxed_in": "r²SCAN", "starting_structure": "a calculated one from the Alexandria database"}, "ground_state": {"method": "r²SCAN", "program": "our DFT code", "energy_above_hull_meV_per_atom": 14, "magnetic_order": "ferrimagnetic", "kind_of_order_is_decided_in_this_method": false}, "notes_on_the_results": {"notes": ["The remaining notes are on the crystal's structure and ground state.", "The magnetic order is undecided, since a rougher run with opposed spins, which are slight within the atomic spheres, ended near or below parallel spins and wasn't followed up. DFT often gives a metal weak moments that the real one lacks, so this one's may not be real."]}, "run_times": {"this_property": ["Our DFT code, r²SCAN single point with Bader charges (10 atoms, 324 k-points, spin-polarised): 30 s on 16 vCPUs (AMD EPYC)."]}}